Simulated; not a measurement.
{"formula": "Rb3InS3", "space_group": "C2/m", "property": "electric field gradients and quadrupole couplings", "method": {"name": "r²SCAN+rVV10", "program": "dft", "known_error": "In our tests on 74 crystals, 83 quadrupole couplings of various elements lay typically 10% from the measured ones, and within 25% four times in five, though small ones can be far off."}, "notes": ["The gradients are for atoms at rest. Vzz is the tensor's principal value of largest size. A coupling is the size of eQVzz/h, for the isotope's tabulated quadrupole moment Q (Stone, IAEA, INDC(NDS)-0833, 2021). A site's number counts its element's sites in the structure's order.", "Spin–orbit coupling is left out, which can move the gradients at and beside In. In our tests it moved some heavy elements' by next to nothing, and Bi's in Bi₂Se₃ by over half.", "The remaining notes are on the crystal's structure and ground state.", "The gap in r²SCAN+rVV10 is typically 20 to 30% too narrow, by our tests."], "caution": "Some of these results are doubtful; see the notes after them.", "structure": {"cell": {"a": 8.958, "b": 13.479, "c": 7.861, "beta": 101.36}, "sites": [["Rb", "4g", 0, 0.1768, 0], ["Rb", "4h", 0, 0.2465, 0.5], ["Rb", "4i", 0.3887, 0, 0.1458], ["In", "4i", 0.176, 0, 0.6486], ["S", "4i", 0.1013, 0, 0.3213], ["S", "8j", 0.199, 0.351, 0.2228]], "relaxed_in": "r²SCAN+rVV10", "starting_structure": "a calculated one from the Materials Project"}, "values": {"sites": {"Rb1": {"Vzz_1e21_V_per_m2": -0.63, "asymmetry": 0.88, "isotope": "87Rb", "quadrupole_coupling_size_MHz": 2.03, "highest_NQR_line_MHz": 1.14}, "Rb2": {"Vzz_1e21_V_per_m2": 3.71, "asymmetry": 0.88, "isotope": "87Rb", "quadrupole_coupling_size_MHz": 12.0, "highest_NQR_line_MHz": 6.71}, "Rb3": {"Vzz_1e21_V_per_m2": -3.01, "asymmetry": 0.76, "isotope": "87Rb", "quadrupole_coupling_size_MHz": 9.71, "highest_NQR_line_MHz": 5.3}, "In": {"Vzz_1e21_V_per_m2": 11.5, "asymmetry": 0.56, "Vzz_axis": "at 90° to its shortest bond (to S)", "isotope": "115In", "quadrupole_coupling_size_MHz": 215, "highest_NQR_line_MHz": 35.0}, "S1": {"Vzz_1e21_V_per_m2": -7.79, "asymmetry": 0.73, "isotope": "33S", "quadrupole_coupling_size_MHz": 13.1, "highest_NQR_line_MHz": 7.1}, "S2": {"Vzz_1e21_V_per_m2": 10.3, "asymmetry": 0.18, "isotope": "33S", "quadrupole_coupling_size_MHz": 17.3, "highest_NQR_line_MHz": 8.71}}}, "ground_state": {"method": "r²SCAN+rVV10", "program": "dft", "energy_above_hull_meV_per_atom": 0, "magnetic_order": "none"}, "notes_on_the_results": {"notes": ["By Löwdin's projections, In's p orbital along the axis of Vzz holds 0.54 electrons, and the two across it 0.57 each on average. These counts move charge from anions to cations, so they compare only between sites with like neighbours, and to about 0.03 electron. In our tests an imbalance of under 0.2 electron followed the gradient poorly.", "Where the asymmetry is near 1, Vzz's sign and axis say little."]}, "run_times": {"this_property": ["r²SCAN+rVV10 single point with electric field gradients (14 atoms, 96 k-points): 13 s on 16 vCPUs (AMD EPYC).", "r²SCAN+rVV10 single point (14 atoms, 96 k-points): 12 s on 16 vCPUs (AMD EPYC).", "Together these used 6.7 vCPU-minutes."]}}